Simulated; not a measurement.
{"formula": "Tl3HgZn2F9", "space_group": "P-3m1", "property": "Bader charges", "method": {"name": "r²SCAN, with Bader's analysis of the density", "program": "our DFT code", "known_error": "In our tests on over 100 crystals, our DFT code's and VASP's mean charges of an element differed by 0.01 e in the median, and by about 0.3 e at most, in perchlorates, where our DFT code's match a calculation with all the electrons."}, "notes": ["A Bader charge is not an oxidation state: in a salt it's usually smaller, and in an alloy it also counts how the atoms share the space.", "Our own script averages the atoms' charges, and gives any maximum of the density on a bond between two like atoms of a non-metal or metalloid to those atoms.", "The values leave out spin–orbit coupling.", "The remaining notes are on the crystal's structure and ground state.", "Without spin–orbit coupling, the gap in r²SCAN of a halide of Tl or Pb is typically about 10% too narrow.", "With spin–orbit coupling a gap in r²SCAN is usually too narrow, so it needn't be nearer the real one than the gap without."], "structure": {"cell": {"a": 5.97, "c": 7.424}, "sites": [["Tl", "1a", 0, 0, 0], ["Tl", "2d", "1/3", "2/3", 0.3292], ["Hg", "1b", 0, 0, 0.5], ["Zn", "2d", "1/3", "2/3", 0.8486], ["F", "3e", 0.5, 0, 0], ["F", "6i", 0.1761, 0.8239, 0.6874]], "relaxed_in": "r²SCAN", "starting_structure": "a calculated one from the Alexandria database"}, "values": {"mean_charges_e": {"Tl": 0.89, "Hg": 1.31, "Zn": 1.52, "F": -0.78}, "mean_basin_volumes_Å3": {"Tl": 25.8, "Hg": 16.8, "Zn": 8.4, "F": 13.1}}, "ground_state": {"method": "r²SCAN", "program": "our DFT code", "energy_above_hull_meV_per_atom": 5, "magnetic_order": "none"}, "run_times": {"this_property": ["Our DFT code, r²SCAN single point with Bader charges (15 atoms, 240 k-points): 28 s on 4 vCPUs (Intel Xeon)."]}}